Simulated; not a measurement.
{"formula": "K2Se", "space_group": "Fm-3m", "property": "relaxed structure and ground state", "method": {"name": "HSEsol", "program": "dft", "in_general": "The crystal is relaxed with density functional theory in a plane-wave PAW code, using HSEsol, a hybrid of PBEsol with a quarter of exact exchange at short range, with spin. DFT starts from a learned potential's guess (PET-MAD or PET-OMat) where that lies near the starting structure, and from the starting structure too where the guess goes far. A few collinear magnetic orders are tried wherever a moment survives, and the relaxation keeps the starting symmetry unless such an order lowers it. All this is at 0 K, for perfectly ordered crystals, without zero-point energy, spin–orbit coupling, a Hubbard U or long-range dispersion forces. Here r²SCAN relaxes each crystal first and searches its magnetic orders. HSEsol then relaxes it again on a coarser k-mesh, and its energy is corrected to the usual mesh by the change that r²SCAN shows between the two. In HSE06, where we tested it, that leaves an error of about 2 meV per atom in an insulator, and up to 20 in a metal. Where both functionals give a crystal no moments and a gap of over 0.15 eV, and r²SCAN shows that the coarser mesh displaces its structure, that is corrected in the same way.", "caveats": ["HSEsol keeps HSE06's screening length, which HSE06's authors chose partly by its agreement with 13 solids' measured band gaps, and this crystal may have been among them."]}, "values": {"volume_Å3_per_atom": 36.66, "density_g_per_cm3": 2.37, "formation_energy_eV_per_atom": -1.207, "band_gap_eV": 2.99, "least_direct_gap_eV": 3.13, "magnetic_order": "none"}, "structure": {"cell": {"a": 7.606}, "sites": [["K", "8c", 0.25, 0.25, 0.25], ["Se", "4a", 0, 0, 0]], "relaxed_in": "HSEsol", "starting_structure": "a measured one from the Crystallography Open Database", "before_relaxation": {"space_group": "Fm-3m", "cell": {"a": 7.676}, "sites": [["K", "8c", 0.25, 0.25, 0.25], ["Se", "4a", 0, 0, 0]]}}, "measured": ["Measured at an unlisted temperature: a = 7.676 Å (Zintl et al., Zeitschrift für Elektrochemie und angewandte physikalische Chemie 40, 588, 1934; COD 1011376). Cells that old were often given in kX units, and so may be 0.2% too short. The relaxed volume is 2.7% smaller."], "notes_on_the_results": {"notes": ["Relaxed K₂Se: space group Fm-3m, 3 atoms in the primitive cell, 36.66 Å³ per atom, 2.37 g/cm³", "Neighbours: K has 4 Se at 3.29 Å [KSe₄ tetrahedron]. Se has 8 K at 3.29 Å [SeK₈ cube]. The shortest K–K distance is 3.80 Å.", "Formation energy: −1.207 eV per atom, from bcc K (space group Im-3m) and trigonal Se (space group P3_121).", "Magnetism: no moments.", "r²SCAN had relaxed the crystal to 37.78 Å³ per atom.", "Band gap (HSEsol): 2.99 eV, indirect, from X to Γ. The least direct gap is 3.13 eV, at Γ. On this structure r²SCAN's gap is 2.61 eV, and its least direct gap is 2.77 eV."]}, "run_times": {"this_calculation": ["r²SCAN single point, 3 runs (3 atoms): from 2 s (7×7×7 k-mesh) to 5 s (5×5×5 k-mesh, spin-polarised) on 4 vCPUs (Intel Xeon), summing to 9 s.", "r²SCAN relaxation, 2 runs (3 atoms): 4 s (7×7×7 k-mesh, 2 steps) and 5 s (5×5×5 k-mesh, 4 steps) on 4 vCPUs (Intel Xeon).", "HSEsol relaxation (3 atoms, 4×4×4 k-mesh, 4 steps): 18 s on 16 vCPUs (Intel Xeon).", "r²SCAN single point with band energies, 2 runs (3 atoms, 5×5×5 k-mesh): 2 s (bands at 5 k-points) and 3 s (bands at 30 k-points) on 4 vCPUs.", "HSEsol single point with band energies (3 atoms, 5×5×5 k-mesh, bands at 1 k-point): 7 s on 16 vCPUs (AMD EPYC).", "Together these used 8.2 vCPU-minutes."]}}